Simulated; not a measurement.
{"formula": "Ge5Te6", "space_group": "C2/m", "property": "surface energy and work function", "of": {"face": "(1 0 -1)", "termination": "Ge5Te6, with Ge5Te6 at 2.91 Å beneath it as cut"}, "method": {"name": "r²SCAN+rVV10 on a slab", "program": "dft", "known_error": "In our r²SCAN tests, work functions were 0.2 eV too low on average and up to 0.7 (37 faces of 16 crystals), and five elements' mean surface energies within 21% of measurement; compounds' are untested."}, "notes": ["The surface stress is rough: in our test on one face of a metal, it went from 0.8 to 1.9 N/m with the mesh and the thickness.", "The cut breaks 9.8 Ge–Te (2.91 to 2.92 Å) bonds per nm², for the two new faces together.", "The slab is bare and stoichiometric. A learned potential (PET-OMat) chose its cut and starting positions, from which r²SCAN+rVV10 relaxed it, with its middle held. A reconstruction may have been missed, and no other thickness was tried.", "The values leave out spin–orbit coupling."], "caution": "Some of these results are doubtful; see the notes after them.", "structure": {"cell": {"a": 7.098, "b": 12.471, "c": 7.109, "beta": 109.92}, "sites": [["Ge", "2a", 0, 0, 0], ["Ge", "4g", 0, 0.3165, 0], ["Ge", "4h", 0, 0.1579, 0.5], ["Te", "4i", 0.2521, 0, 0.7526], ["Te", "8j", 0.2445, 0.3352, 0.7449]], "relaxed_in": "r²SCAN+rVV10", "starting_structure": "a calculated one from the Alexandria database", "slab": {"atoms": 44, "thickness_A": 11.6, "surface_cell": {"a": 8.16, "b": 12.47, "gamma": 90.0}}}, "values": {"surface_energy_J_per_m2": 0.34, "work_function_eV": 4.94, "tensile_surface_stress_averaged_over_directions_N_per_m": 0.5, "outer_atoms_move_out_from_slab_middle_A": {"Te": {"least": 0.0, "greatest": 0.37}, "Ge": -0.2}}, "ground_state": {"method": "r²SCAN+rVV10", "program": "dft", "energy_above_hull_meV_per_atom": 53, "magnetic_order": "none"}, "notes_on_the_results": {"notes": ["The atoms of so soft a crystal can stay where the learned potential left them, with forces under the limit, so the outer atoms' moves are unsure."]}, "run_times": {"this_property": ["The learned potential PET-OMat, first guess at the structure, which DFT may not use (11 atoms): 9 s on 4 vCPUs (AMD EPYC).", "The learned potential PET-OMat, screening and relaxations of candidate slabs, 3 runs (at most 112 atoms): from 46 s (1 face) to 8.4 min (17 faces) on 16 vCPUs, summing to 10 min.", "r²SCAN+rVV10 relaxation in a fixed cell, 4 runs (44 atoms, cell with vacuum): from 57 s (15 k-points, 5 steps) to 2.2 min (16 k-points, 11 steps) on 16 vCPUs (AMD EPYC), summing to 5.8 min.", "r²SCAN+rVV10 single point, 7 runs: from 34 s (11 atoms, 690 k-points) to 1.9 min (44 atoms, 30 k-points, cell with vacuum) on 16 vCPUs, summing to 8.4 min.", "Together these used 6.5 vCPU-hours.", "These runs were for 4 cuts of its faces together."]}}